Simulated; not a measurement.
{"formula": "Pd5Te2", "space_group": "C2/c", "property": "Bader charges", "method": {"name": "r²SCAN, with Bader's analysis of the density", "program": "our DFT code", "known_error": "In our tests on over 100 crystals, our DFT code's and VASP's mean charges of an element differed by 0.01 e in the median, and by about 0.3 e at most, in perchlorates, where our DFT code's match a calculation with all the electrons."}, "notes": ["A Bader charge is not an oxidation state: in a salt it's usually smaller, and in an alloy it also counts how the atoms share the space.", "Our own script averages the atoms' charges, and gives any maximum of the density on a bond between two like atoms of a non-metal or metalloid to those atoms.", "Electrons between the atoms, as in an electride, count as an atom's unless the density has a maximum there.", "The values leave out spin–orbit coupling."], "caution": "The crystal's structure or ground state is in some doubt; see the notes after the results.", "structure": {"cell": {"a": 12.973, "b": 4.907, "c": 8.028, "beta": 93.43}, "sites": [["Pd", "4e", 0, 0.1207, 0.25], ["Pd", "8f", 0.0729, 0.389, 0.8931], ["Pd", "8f", 0.2096, 0.2849, 0.1735], ["Te", "8f", 0.1288, 0.2065, 0.6014]], "relaxed_in": "r²SCAN", "starting_structure": "a calculated one from the Alexandria database"}, "values": {"mean_charges_e": {"Pd": -0.12, "Te": 0.31}, "mean_basin_volumes_Å3": {"Pd": 17.2, "Te": 20.9}}, "ground_state": {"method": "r²SCAN", "program": "our DFT code", "energy_above_hull_meV_per_atom": 40, "magnetic_order": "none"}, "notes_on_the_results": {"notes": ["The remaining notes are on the crystal's structure and ground state.", "Another structure of this formula, one from OQMD in space group C2/m, lies 8 meV per atom below the crystal."]}, "run_times": {"this_property": ["Our DFT code, r²SCAN single point with Bader charges (14 atoms, 360 k-points): 26 s on 16 vCPUs (AMD EPYC)."]}}